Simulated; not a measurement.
{"film": "amorphous In–Ga–Zn oxide (In:Ga:Zn = 1:1:2)", "defect": "an oxygen vacancy", "method": "Plane-wave PAW DFT in VASP 6.6.1, with the potentials In_d, Ga_d_GW, Zn, O and H, at 450 eV, in a periodic amorphous cell of about 72 metal atoms, made self-consistent at the one k-point (¼, ¼, ¼). Each run begins with a rough one in PBEsol, which in a charged cell gives a BRMIX warning, as it starts from neutral atoms. Every run is a single point at a structure that r²SCAN relaxed in our DFT code, in a cell that a learned potential had quenched. A defect's structure is a minimum from a search about one site. It needn't be the lowest there, nor its charge the stable one. The cell has one defect for about 100 O, and a uniform background cancels any charge. Its O are matched to the perfect film's by the least movement, which also names any vacant site, and a distance from the defect is from the nearest of that site and its H. The O K edge is the absorption of X-rays by one O's 1s electron, in the dipole approximation, as the mean of three polarisations. The cell is made self-consistent, without spin, with a whole 1s electron or half of one taken from that O and from the cell, in the meta-GGA r²SCAN or LAK. With that density held, the empty levels are found at four special k-points. A line's energy is its level, plus the cost in total energy of the whole hole in the same functional, plus one constant for each method, which puts crystalline ZnO's highest peak at 537.6 eV, the median of seven published spectra, which span 1.1 eV. Lines are Gaussians, 1 eV wide at half height, and there are no vibrations or excitations of a second electron. Everything is for 528 to 548 eV. The edge is where the cross-section first reaches 0.25 Mb, the mean energy is weighted by it, and a peak is a maximum that stands out by 3% of the highest. An initial-state shift is the depth of r²SCAN's 1s level with no hole, less the mean in the perfect cell. For that, the levels of the half of the atoms that lie furthest from the defect are aligned with the perfect cell's. The O is the hydroxyl's, or at a vacancy the one within 4 Å whose level the vacancy changes most, up or down. It's compared with the O at the same site of the perfect film. A film's spectrum would be the mean over all its O. The initial-state shifts aren't corrected for the charged defect's periodic images or background. In, Ga and Zn count as bonded to O within 2.65, 2.35 and 2.5 Å, and to H within 2.45, 2.2 and 2.25, and H to O within 1.3.", "film's_making": "The film is modelled by 8 cubic, periodic and stoichiometric cells of 162 atoms, with no surface and no hydrogen of their own. A learned potential cooled each from a melt, at 30 K/ps from 1,900 to 700 K, at no pressure. Most compositions were cooled more slowly, but those like this one then tend to crystallise. r²SCAN relaxed the cells to zero pressure, though a cube keeps a shear stress of about 1 GPa, and aged them: it put a vacancy (neutral, and +2) or a proton at each O, or a hydride beside each metal atom, relaxed, undid that and relaxed again, and kept any form that was over 0.04 eV lower with no O–O or metal–metal bond. A wider search can still find lower ones. A sputtered or ALD film isn't made so, and its structure may differ.", "known_errors": "At three sites in r²SCAN with a whole hole, a 3×3×3 mesh in place of the four k-points changed the cross-section by 1% on average, and moved the edge and peaks by at most 0.1 eV, though a faint peak can come or go. No larger cell was tried, and no second code has repeated a spectrum.", "lab_check": "Six measured peaks of crystalline β-Ga₂O₃, In₂O₃ and Mg(OH)₂ were compared with our nearest ones. On the scale that we had fixed beforehand, from the highest peaks of ZnO and MgO, r²SCAN's with a whole hole were 1.0 eV off on average, or 30% of the peaks' spacing, which misses our bar of 15%. That matched different peaks of MgO, so after seeing the spectra we set the scale here on ZnO alone. On it the miss is 0.5 eV (15%) with a whole hole in either functional, which is no fresh test. Half a hole does as well on the oxides, but gives no separate first peak in the hydroxide. The heights weren't checked, and we found no measured spectrum of a film like these or of a defect.", "series": "O K edges: oxygen vacancies in amorphous In–Ga–Zn oxide (In:Ga:Zn = 1:1:2)", "cell": {"name": "cell 4, site 83", "atoms_with_no_defect": "In18 Ga18 Zn36 O90", "side_Å": 12.73, "film's_density_g/cm³": 5.67}, "charge": "+2", "metals_about_the_vacant_site_in_the_perfect_film": "InGa2", "atoms_within_4_Å_of_the_defect_or_described_below,_by_their_numbers_in_this_cell,_xyz_in_Å": "the vacant site: 0.00 0.00 0.00; In 10: 1.77 -1.20 0.58; O 156: 2.31 -0.54 -1.37; O 119: -2.27 -0.69 1.61; O 152: 0.24 0.75 -2.85; O 78: 0.57 -2.11 2.04; Ga 30: 1.85 1.04 -2.13; O 133: 0.85 -2.79 -0.81; O 92: 1.90 2.25 -0.73; Ga 25: -2.20 1.10 1.80; Zn 47: -0.90 -2.50 -1.54; O 115: -2.84 -0.05 -1.28; O 150: -0.74 2.09 2.20; O 87: 2.68 0.49 1.66; Ga 21: -1.15 -1.79 2.65; Ga 22: -3.20 -1.24 0.03; O 83: -2.75 2.14 0.40; O 95: -2.18 -2.77 -0.14; Zn 64: 2.73 2.35 1.21; Zn 49: -0.62 2.43 -2.96", "about_this_form": ["The perfect film here is a lower form of the cell, to which the search for this defect led."], "O": "atom 156", "is": "the most changed O within 4 Å", "neighbours_(and_how_many_O_each_metal_has)": "Ga at 1.82 Å (4 O), In at 2.09 Å (5 O), In at 2.13 Å (5 O)", "from_the_defect_Å": 2.74, "in_the_perfect_film": "Ga at 1.81 Å (4 O), In at 2.04 Å (5 O), In at 2.17 Å (6 O)", "moved_from_there_Å": 0.19, "initial-state_shift_in_r²SCAN_eV": 0.11, "of_which_the_change_from_the_perfect_film_eV": 0.49, "absorption_in_the_perfect_film": {"cross-section_in_Mb_at_every_0.5_eV_from_528_eV": {"r²SCAN, whole hole": "0.00 0.00 0.00 0.00 0.00 0.01 0.04 0.10 0.22 0.43 0.65 0.70 0.69 0.81 0.92 0.86 0.77 0.71 0.71 0.75 0.80 0.79 0.77 0.78 0.81 0.78 0.74 0.62 0.48 0.40 0.33 0.29 0.28 0.27 0.25 0.22 0.21 0.23 0.22 0.23 0.26", "r²SCAN, half a hole": "0.00 0.00 0.00 0.00 0.01 0.04 0.08 0.14 0.26 0.43 0.56 0.60 0.66 0.76 0.85 0.90 0.83 0.76 0.80 0.87 0.90 0.91 0.89 0.98 1.04 1.06 1.00 0.84 0.68 0.54 0.45 0.41 0.38 0.33 0.29 0.26 0.27 0.25 0.25 0.28 0.30", "LAK, whole hole": "0.00 0.00 0.00 0.00 0.00 0.01 0.05 0.11 0.23 0.43 0.62 0.66 0.69 0.81 0.89 0.82 0.75 0.71 0.71 0.74 0.76 0.75 0.73 0.74 0.76 0.74 0.72 0.60 0.47 0.40 0.33 0.29 0.27 0.27 0.25 0.22 0.21 0.22 0.22 0.22 0.26"}, "peaks_in_eV_(and_Mb)": {"r²SCAN, whole hole": "535.0 (0.92), 538.1 (0.80), 539.9 (0.81)", "r²SCAN, half a hole": "535.5 (0.90), 540.5 (1.06)", "LAK, whole hole": "534.9 (0.89), 538.0 (0.76), 540.0 (0.76)"}, "edge_eV": {"r²SCAN, whole hole": 532.09, "r²SCAN, half a hole": 531.98, "LAK, whole hole": 532.06}, "mean_energy_eV": {"r²SCAN, whole hole": 538.45, "r²SCAN, half a hole": 538.82, "LAK, whole hole": 538.43}}, "absorption_with_the_defect": {"cross-section_in_Mb_at_every_0.5_eV_from_528_eV": {"r²SCAN, whole hole": "0.00 0.00 0.00 0.00 0.00 0.02 0.09 0.28 0.49 0.66 0.76 0.72 0.65 0.63 0.63 0.60 0.58 0.63 0.70 0.75 0.83 0.89 0.78 0.70 0.76 0.78 0.76 0.71 0.57 0.45 0.36 0.29 0.23 0.21 0.21 0.21 0.21 0.22 0.24 0.25 0.26", "r²SCAN, half a hole": "0.00 0.00 0.00 0.00 0.01 0.05 0.16 0.33 0.49 0.62 0.66 0.69 0.73 0.77 0.72 0.65 0.65 0.67 0.70 0.76 0.92 0.96 0.85 0.89 0.97 1.00 1.06 0.95 0.77 0.62 0.49 0.37 0.31 0.28 0.27 0.25 0.25 0.27 0.28 0.27 0.29", "LAK, whole hole": "0.00 0.00 0.00 0.00 0.01 0.03 0.14 0.34 0.50 0.62 0.69 0.66 0.60 0.60 0.61 0.58 0.59 0.66 0.71 0.75 0.82 0.84 0.70 0.65 0.72 0.75 0.73 0.68 0.56 0.45 0.35 0.28 0.23 0.22 0.22 0.21 0.21 0.22 0.24 0.25 0.26"}, "peaks_in_eV_(and_Mb)": {"r²SCAN, whole hole": "533.1 (0.76), 538.4 (0.89), 540.4 (0.78)", "r²SCAN, half a hole": "534.5 (0.77), 538.3 (0.98), 541.0 (1.06)", "LAK, whole hole": "533.0 (0.69), 538.3 (0.85), 540.4 (0.75)"}, "edge_eV": {"r²SCAN, whole hole": 531.44, "r²SCAN, half a hole": 531.27, "LAK, whole hole": 531.29}, "mean_energy_eV": {"r²SCAN, whole hole": 538.34, "r²SCAN, half a hole": 538.62, "LAK, whole hole": 538.32}}, "change_from_the_perfect_film_eV": {"edge": {"r²SCAN, whole hole": -0.65, "r²SCAN, half a hole": -0.71, "LAK, whole hole": -0.77}, "mean energy": {"r²SCAN, whole hole": -0.11, "r²SCAN, half a hole": -0.19, "LAK, whole hole": -0.11}}, "run_times": ["r²SCAN ground state, with core levels and field gradients, in VASP, 2 runs (161 to 162 atoms): 534 to 654 s each on 16 vCPUs (AMD EPYC, Intel Xeon).", "r²SCAN single point with a core hole, and its absorption at that density, in VASP, 2 runs (161 to 162 atoms): 1,825 to 2,615 s each on 16 vCPUs (Intel Xeon).", "r²SCAN single point with half a core hole, and its absorption at that density, in VASP, 2 runs (161 to 162 atoms): 1,923 to 2,419 s each on 16 vCPUs (AMD EPYC, Intel Xeon).", "LAK single point with a core hole, and its absorption at that density, in VASP, 2 runs (161 to 162 atoms): 1,741 to 2,157 s each on 16 vCPUs (Intel Xeon).", "LAK ground state, with core levels and field gradients, in VASP, 2 runs (161 to 162 atoms): 573 to 870 s each on 16 vCPUs (AMD EPYC, Intel Xeon)."]}